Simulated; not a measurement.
{"formula": "Mg3In4Sn2", "space_group": "C2/c", "property": "electric field gradients and quadrupole couplings", "method": {"name": "r²SCAN", "program": "dft", "known_error": "In our tests on 74 crystals, 83 quadrupole couplings of various elements lay typically 10% from the measured ones, and within 25% four times in five, though small ones can be far off."}, "notes": ["The gradients are for atoms at rest. Vzz is the tensor's principal value of largest size. A coupling is the size of eQVzz/h, for the isotope's tabulated quadrupole moment Q (Stone, IAEA, INDC(NDS)-0833, 2021). A site's number counts its element's sites in the structure's order.", "Spin–orbit coupling is left out, which can move the gradients at and beside In and Sn. In our tests it moved some heavy elements' by next to nothing, and Bi's in Bi₂Se₃ by over half.", "The remaining notes are on the crystal's structure and ground state.", "r²SCAN puts grey tin, the reference for Sn, about 0.1 eV per atom too far below white tin, the metal (against the real difference in Mehl et al., arXiv:2010.07168). So a metal's formation energy can be about 0.1 eV too high for each Sn atom, as our fit to measured intermetallics also finds, with a wide scatter. That changes its energy above the hull only where elemental Sn is a competing phase."], "caution": "Some of these results are doubtful; see the notes after them.", "structure": {"cell": {"a": 14.72, "b": 10.892, "c": 5.608, "beta": 102.25}, "sites": [["Mg", "4e", 0, 0.125, 0.25], ["Mg", "8f", 0.1689, 0.3756, 0.0821], ["In", "8f", 0.0525, 0.3754, 0.5261], ["In", "8f", 0.1095, 0.1262, 0.7984], ["Sn", "8f", 0.2227, 0.1252, 0.359]], "relaxed_in": "r²SCAN", "starting_structure": "a calculated one from the Alexandria database"}, "values": {"sites": {"Mg1": {"Vzz_1e21_V_per_m2": -0.27, "asymmetry": 0.9, "isotope": "25Mg", "quadrupole_coupling_size_MHz": 1.3, "highest_NQR_line_MHz": 0.349}, "Mg2": {"Vzz_1e21_V_per_m2": -0.27, "asymmetry": 0.28, "isotope": "25Mg", "quadrupole_coupling_size_MHz": 1.29, "highest_NQR_line_MHz": 0.382}, "In1": {"Vzz_1e21_V_per_m2": 2.16, "asymmetry": 0.68, "Vzz_axis": "along its bonds to In and Mg", "isotope": "115In", "quadrupole_coupling_size_MHz": 40.4, "highest_NQR_line_MHz": 6.47}, "In2": {"Vzz_1e21_V_per_m2": -2.66, "asymmetry": 0.6, "Vzz_axis": "at 87° to its shortest bond (to In)", "isotope": "115In", "quadrupole_coupling_size_MHz": 49.6, "highest_NQR_line_MHz": 8.02}, "Sn": {"Vzz_1e21_V_per_m2": -4.45, "asymmetry": 0.88}}}, "ground_state": {"method": "r²SCAN", "program": "dft", "energy_above_hull_meV_per_atom": 88, "magnetic_order": "none"}, "notes_on_the_results": {"notes": ["At In1, a coarser mesh of k-points changes the gradient by 10%.", "At In2, a coarser mesh of k-points changes the gradient by 12%.", "By Löwdin's projections, In1's p orbital along the axis of Vzz holds 0.74 electrons, and the two across it 0.78 each on average; In2's p orbital along the axis of Vzz holds 0.85 electrons, and the two across it 0.71 each on average. These counts move charge from anions to cations, so they compare only between sites with like neighbours, and to about 0.03 electron. In our tests an imbalance of under 0.2 electron followed the gradient poorly.", "At Mg1, Mg2 and Sn, a coarser mesh of k-points may change the gradient by up to a quarter, or by 0.04 × 10²¹ V/m² where it is small.", "Where the asymmetry is near 1, Vzz's sign and axis say little."]}, "run_times": {"this_property": ["r²SCAN single point with electric field gradients, 2 runs (18 atoms): 10 s (225 k-points) and 34 s (480 k-points) on 16 vCPUs.", "r²SCAN single point (18 atoms, 243 k-points): 16 s on 16 vCPUs (AMD EPYC).", "Together these used 16 vCPU-minutes."]}}